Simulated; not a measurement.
{"formula": "Mg2In2SeS4", "space_group": "P-3m1", "property": "lattice thermal conductivity", "of": {"temperature_K": 600}, "method": {"name": "the phonons' Boltzmann equation with three-phonon, four-phonon and isotope scattering, and wave-like tunnelling between branches, on forces from r²SCAN+rVV10", "program": "The DFT code, phono3py 4.13 and FourPhonon 1.3, with our own scripts for the force constants", "known_error": "In our test of r²SCAN+rVV10 near 300 K on 14 crystals of layers or chains, and none of molecules, it was typically a factor of 1.4 from the measured value, and mostly too high."}, "notes": ["The crystal is taken as perfectly ordered, and any mixing of its elements on one kind of site, as in a solid solution, would usually lower the conductivity, and greatly if their masses differ widely.", "The conductivity is a mean over directions, for the perfect lattice as it is at 0 K, whether or not that survives to this temperature.", "The force constants were fitted to the forces in 100 randomly displaced supercells, with Born charges found by perturbation theory with r²SCAN.", "The strongest bonds set the cubic forces' share, which says little of a loosely held atom.", "The carriers' medians are weighted by the heat that each mode carries, and that of the free path needn't be the product of the other two. These medians follow whichever modes still carry the heat, so more scattering can raise them.", "Branches are counted from the lowest at each wavevector.", "The phonons' mesh has 1,445 wavevectors, and a listed mode's share of the heat is that of all its equivalent wavevectors together. The modes nearest Γ also stand for the longer waves that the mesh misses, so their shares, and those of the lowest frequencies, depend on the mesh. The four-phonon rates are sampled at random, so the lifetime and share of a mode that is scattered mostly that way can be far off.", "Tunnelling between branches is in the conductivity, and is left out of the shares of the heat and of the medians.", "An element's sites are numbered in the order in which the structure lists them.", "Wavevectors q are in the reciprocal axes of the conventional cell."], "caution": "Some of these results are doubtful; see the notes after them.", "structure": {"cell": {"a": 3.889, "c": 15.75}, "sites": [["Mg", "2d", "1/3", "2/3", 0.1013], ["In", "2d", "1/3", "2/3", 0.6676], ["Se", "1a", 0, 0, 0], ["S", "2d", "1/3", "2/3", 0.4038], ["S", "2d", "1/3", "2/3", 0.8187]], "relaxed_in": "r²SCAN+rVV10", "starting_structure": "a calculated one, made by putting other elements into a structure from the Materials Project or the Crystallography Open Database and relaxing it with the learned potential PET-OMat"}, "values": {"conductivity_W_per_m_K": 3.0, "conductivity_by_axis_W_per_m_K": {"a": 4.0, "b": 4.0, "c": null}, "isotopically_pure_conductivity_W_per_m_K": 3.0, "conductivity_in_100_nm_grains_W_per_m_K": 2.3, "frequency_below_which_heat_is_carried_in_100_nm_grains_cm-1": {"50%": 69, "90%": 116}, "percent_of_heat_by_the_lowest_three_branches_in_100_nm_grains": 39, "lattice_thermal_diffusivity_mm2_per_s": 1.7, "isochoric_heat_capacity_MJ_per_m3_K": 1.77, "heat_carriers": {"median_free_path_nm": 18, "median_speed_km_per_s": 2.2, "median_lifetime_ps": 8.2, "percent_of_heat_capacity_that_carries_half_the_heat": 2.2}, "frequency_below_which_heat_is_carried_cm-1": {"50%": 60, "90%": 105}, "percent_of_heat_by_frequency_cm-1": {"0 to 20": 12, "20 to 40": 19, "40 to 60": 18, "60 to 80": 22, "80 to 100": 17, "100 to 120": 5, "120 to 140": 2, "over 140": 5}, "percent_of_heat_by_branch": {"1": 10, "2": 17, "3": 19, "4": 10, "5": 10, "6": 12, "7 to 27": 22}, "modes_that_carry_the_most_heat": [{"branch": 3, "at": "q = (1/17, 0, 0)", "equivalent_wavevectors": 6, "frequency_cm-1": 29, "speed_km_per_s": 4.7, "lifetime_ps": 24, "percent_of_heat": 3.3}, {"branch": 2, "at": "q = (1/17, 0, 0)", "equivalent_wavevectors": 6, "frequency_cm-1": 15, "speed_km_per_s": 2.6, "lifetime_ps": 50, "percent_of_heat": 2.1}, {"branch": 3, "at": "q = (1/17, 0, 1/5)", "equivalent_wavevectors": 6, "frequency_cm-1": 32, "speed_km_per_s": 4.3, "lifetime_ps": 22, "percent_of_heat": 2.0}, {"branch": 2, "at": "q = (0, 1/17, 1/5)", "equivalent_wavevectors": 6, "frequency_cm-1": 19, "speed_km_per_s": 2.5, "lifetime_ps": 52, "percent_of_heat": 1.7}, {"branch": 1, "at": "q = (0, 1/17, 1/5)", "equivalent_wavevectors": 6, "frequency_cm-1": 17, "speed_km_per_s": 2.4, "lifetime_ps": 56, "percent_of_heat": 1.6}, {"branch": 1, "at": "q = (1/17, 0, 0)", "equivalent_wavevectors": 6, "frequency_cm-1": 11, "speed_km_per_s": 2.1, "lifetime_ps": 56, "percent_of_heat": 1.6}, {"branch": 3, "at": "q = (0, 1/17, 1/5)", "equivalent_wavevectors": 6, "frequency_cm-1": 30, "speed_km_per_s": 4.3, "lifetime_ps": 14, "percent_of_heat": 1.3}, {"branch": 2, "at": "q = (1/17, 1/17, 1/5)", "equivalent_wavevectors": 12, "frequency_cm-1": 29, "speed_km_per_s": 2.6, "lifetime_ps": 22, "percent_of_heat": 1.2}], "heat_capacity_weighted_anharmonic_linewidth_percent_of_frequency": 5.3, "cubic_forces_at_classical_thermal_displacements_percent_of_harmonic": 29, "four_phonon_percent_of_heat_carrying_phonons_scattering": 19, "tunnelling_percent_of_conductivity": 8}, "ground_state": {"method": "r²SCAN+rVV10", "program": "dft", "energy_above_hull_meV_per_atom": 55, "magnetic_order": "none"}, "notes_on_the_results": {"notes": ["The lowest value by direction isn't settled, since much of it is tunnelling between modes, which this method overestimates across weakly bound layers or chains. So only the highest counts as a value.", "The conductivity would be 25% higher without four-phonon scattering, and 4% lower in the relaxation-time approximation.", "Our own correction for the longest sound waves, which phono3py's mesh samples poorly, gives 7% of the conductivity.", "The grains' walls are taken to scatter every phonon. The conductivity in grains includes 0.23 W/(m K) of tunnelling, which was calculated again with the walls' scattering added to the modes' widths.", "Tunnelling isn't calculated again for the mean values without four-phonon scattering and with one isotope of each element, but is held at 0.23 W/(m K).", "By the fitted force constants, the lowest optical mode at Γ is 31 cm⁻¹, moving the atoms mostly perpendicular to c, with 80% of its kinetic energy on In and 20% on S (19% on S1); and the lowest mode of the waves that double the cell, at A, is 17 cm⁻¹, moving the atoms mostly perpendicular to c, with 33% of its kinetic energy on In, 28% on S (19% on S2), 24% on Se and 15% on Mg. Under 40 cm⁻¹ the fit can be off by tens of cm⁻¹, and can hide a weak instability. A mode can be low because its atoms are heavy, so these shares needn't show which atom is held most loosely.", "At 600 K its phonons are strongly damped. Heat then also shifts their frequencies, which is left out, and can change the value by a third or more.", "A separate calculation of its harmonic spectrum, by frozen waves, found no imaginary mode at its own wavevectors.", "The remaining notes are on the crystal's structure and ground state.", "At its size, the gap in r²SCAN+rVV10 is typically 20 to 40% too narrow, by our tests, and can be under half the real one."]}, "run_times": {"this_property": ["Drawing of randomly displaced supercells: 1 s on 4 vCPUs (Intel Xeon).", "r²SCAN+rVV10 single point, 86 runs: from 5 s (45 atoms, 5 k-points) to 21 s (45 atoms, 24 k-points) on 16 vCPUs (AMD EPYC), summing to 13 min.", "r²SCAN+rVV10 single point, 18 runs (27 atoms): from 13 s (9 k-points) to 24 s (10 k-points) on 4 vCPUs, summing to 5.5 min.", "r²SCAN DFPT permittivity and Born charges with their ground state (9 atoms, 144 k-points, 432-point k-mesh for the density and further k-points of its own for the field's response): 45 s on 16 vCPUs (AMD EPYC).", "phono3py and FourPhonon, phonon Boltzmann transport with three-phonon scattering and randomly sampled four-phonon processes, after a fit of force constants to given forces (9 atoms, 1,445 three-phonon q-points): 5.5 min on 16 vCPUs (AMD EPYC).", "Together these used 5.5 vCPU-hours."]}}